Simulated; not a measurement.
{"formula": "ScZr2InB", "space_group": "P4/mmm", "property": "electric field gradients and quadrupole couplings", "method": {"name": "r²SCAN", "program": "dft", "known_error": "In our tests on 74 crystals, 83 quadrupole couplings of various elements lay typically 10% from the measured ones, and within 25% four times in five, though small ones can be far off."}, "notes": ["The gradients are for atoms at rest. Vzz is the tensor's principal value of largest size. A coupling is the size of eQVzz/h, for the isotope's tabulated quadrupole moment Q (Stone, IAEA, INDC(NDS)-0833, 2021).", "Spin–orbit coupling is left out, which can move the gradients at and beside In. In our tests it moved some heavy elements' by next to nothing, and Bi's in Bi₂Se₃ by over half."], "caution": "Some of these results are doubtful; see the notes after them.", "structure": {"cell": {"a": 4.668, "c": 4.631}, "sites": [["Sc", "1a", 0, 0, 0], ["Zr", "2e", 0, 0.5, 0.5], ["In", "1c", 0.5, 0.5, 0], ["B", "1b", 0, 0, 0.5]], "relaxed_in": "r²SCAN", "starting_structure": "a calculated one from the Alexandria database"}, "values": {"sites": {"Sc": {"Vzz_1e21_V_per_m2": -10.0, "asymmetry": 0.0, "isotope": "45Sc", "quadrupole_coupling_size_MHz": 53.2, "highest_NQR_line_MHz": 11.4}, "Zr": {"Vzz_1e21_V_per_m2": -25.8, "asymmetry": 0.13, "isotope": "91Zr", "quadrupole_coupling_size_MHz": 110, "highest_NQR_line_MHz": 32.9}, "In": {"Vzz_1e21_V_per_m2": -0.17, "asymmetry": 0.0, "Vzz_axis": "along c", "isotope": "115In", "quadrupole_coupling_size_MHz": 3.12, "highest_NQR_line_MHz": 0.521}, "B": {"Vzz_1e21_V_per_m2": 0.21, "asymmetry": 0.0, "isotope": "11B", "quadrupole_coupling_size_MHz": 0.209, "highest_NQR_line_MHz": 0.105}}}, "ground_state": {"method": "r²SCAN", "program": "dft", "energy_above_hull_meV_per_atom": 58, "magnetic_order": "none"}, "notes_on_the_results": {"notes": ["By Löwdin's projections, In's p orbital along the axis of Vzz holds 0.92 electrons, and the two across it 0.95 each on average. These counts move charge from anions to cations, so they compare only between sites with like neighbours, and to about 0.03 electron. In our tests an imbalance of under 0.2 electron followed the gradient poorly.", "At Sc, Zr and B, a coarser mesh of k-points may change the gradient by up to a quarter, or by 0.04 × 10²¹ V/m² where it is small."]}, "run_times": {"this_property": ["r²SCAN single point with electric field gradients, 2 runs (5 atoms): 17 s (1,764 k-points) and 42 s (3,920 k-points) on 4 vCPUs (Intel Xeon).", "r²SCAN single point (5 atoms, 864 k-points): 13 s on 4 vCPUs (Intel Xeon).", "Together these used 4.8 vCPU-minutes."]}}